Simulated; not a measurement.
{"formula": "CaZnGe2O6", "space_group": "C2/c", "property": "Seebeck coefficient against doping and temperature", "of": {"carriers": "holes"}, "method": {"name": "Boltzmann equation at a constant relaxation time, on r²SCAN's bands with spin–orbit coupling", "program": "The DFT code and BoltzTraP2 26.3.1"}, "notes": ["BoltzTraP2 interpolated the bands from 210 k-points that symmetry leaves distinct, and misses further points near the edges by about 2 meV.", "Each mass is that of one parabolic band with as many holes and the same conductivity or Seebeck coefficient.", "The values without an axis are for grains of all orientations side by side. In so low a symmetry the axes are the conductivity's principal ones, which are found anew at each doping and temperature.", "While one sign of carrier conducts, the coefficient depends on how the relaxation time changes with energy, and not on its length. The second set of values has scattering in proportion to the density of states, which in doped crystals missed measurements by more, nearly always falling short, and sometimes had the wrong sign.", "Doping only moves the Fermi level in the static crystal's bands, which is crude at 10²¹ per cm³. Phonon drag and polarons are left out, and whether the crystal can be so doped or so heated isn't calculated.", "The remaining notes are on the crystal's structure and ground state.", "The gap in r²SCAN is typically 20 to 30% too narrow, by our tests."], "caution": "Some of these results are doubtful; see the notes after them.", "values": {"net_doping_per_cm3": [1e+18, 1e+19, 1e+20, 1e+21], "seebeck_coefficient_microvolt_per_K": {"300 K": [738, 540, 344, 165], "600 K": [824, 626, 428, 233], "900 K": [860, 662, 463, 266]}, "seebeck_coefficient_with_scattering_by_density_of_states_microvolt_per_K": {"300 K": [672, 473, 276, 93], "600 K": [784, 586, 388, 201], "900 K": [852, 654, 456, 264]}, "seebeck_coefficient_by_axis_microvolt_per_K": {"best conducting": {"300 K": [724, 526, 330, 156], "600 K": [818, 620, 422, 229], "900 K": [852, 654, 455, 257]}, "second": {"300 K": [781, 582, 384, 187], "600 K": [819, 621, 422, 222], "900 K": [892, 694, 495, 299]}, "third": {"300 K": [745, 547, 350, 170], "600 K": [847, 649, 451, 258], "900 K": [849, 651, 453, 254]}}, "conductivity_over_relaxation_time_1e18_per_ohm_m_s": {"300 K": [0.0056, 0.056, 0.55, 4.6], "600 K": [0.0035, 0.035, 0.35, 3.2], "900 K": [0.0027, 0.027, 0.27, 2.6]}, "conductivity_over_relaxation_time_by_axis_1e18_per_ohm_m_s": {"best conducting": {"300 K": [0.011, 0.11, 1.1, 8.3], "600 K": [0.0062, 0.062, 0.62, 5.7], "900 K": [0.0047, 0.047, 0.47, 4.5]}, "second": {"300 K": [0.0032, 0.032, 0.32, 3.1], "600 K": [0.0023, 0.023, 0.23, 2.1], "900 K": [0.0018, 0.018, 0.18, 1.7]}, "third": {"300 K": [0.0028, 0.028, 0.28, 2.4], "600 K": [0.002, 0.02, 0.2, 1.9], "900 K": [0.0017, 0.017, 0.17, 1.6]}}, "fermi_level_below_the_valence_band_top_eV": {"300 K": [-0.17, -0.11, -0.05, 0.02], "600 K": [-0.4, -0.28, -0.16, -0.03], "900 K": [-0.64, -0.46, -0.28, -0.09]}, "conductivity_mass_in_electron_masses": {"300 K": [5.0, 5.0, 5.1, 6.1], "600 K": [8.1, 8.1, 8.1, 8.7], "900 K": [10, 10, 10, 11]}, "seebeck_mass_in_electron_masses": {"300 K": [6.7, 6.7, 6.7, 7.0], "600 K": [6.5, 6.5, 6.5, 6.4], "900 K": [5.7, 5.7, 5.7, 5.5]}, "highest_power_factor_over_relaxation_time_1e10_W_per_m_K2_s": {"300 K": 13, "600 K": 18, "900 K": 18}, "doping_at_that_power_factor_per_cm3": {"300 K": 1e+21, "600 K": 1e+21, "900 K": 1e+21}, "seebeck_coefficient_at_that_power_factor_microvolt_per_K": {"300 K": 165, "600 K": 233, "900 K": 266}, "gap_of_these_bands_eV": 3.29}, "structure": {"cell": {"a": 10.173, "b": 8.958, "c": 5.434, "beta": 105.26}, "sites": [["Ca", "4e", 0, 0.1956, 0.25], ["Zn", "4e", 0, 0.5916, 0.25], ["Ge", "8f", 0.2157, 0.0986, 0.7732], ["O", "8f", 0.1085, 0.4076, 0.1343], ["O", "8f", 0.1372, 0.2631, 0.6564], ["O", "8f", 0.1413, 0.0294, 0.0153]], "relaxed_in": "r²SCAN", "starting_structure": "a measured one from the Crystallography Open Database"}, "ground_state": {"method": "r²SCAN", "program": "dft", "energy_above_hull_meV_per_atom": 10, "magnetic_order": "none"}, "notes_on_the_results": {"notes": ["The holes are so heavy that they may hop rather than move in bands, which the calculation assumes.", "The bands have a gap of 3.29 eV, against a gap of 3.29 eV without spin–orbit coupling.", "Within 0.3 eV of their top, the valence bands have maxima at the zone-boundary point k = (1, 0, 0) (one valley), at the zone-boundary point k = (1, 0, 0) (one valley, 0.06 eV lower), at the zone-boundary point k = (0, 0, 0.5) (one valley, 0.11 eV lower) and at a point near k = (0.68, 0.45, −0.31) (4 valleys, 0.27 eV lower). Here k is in the reciprocal axes of the conventional cell. Valleys with a barrier of under 15 meV between them count as one.", "The highest power factor is sought among the dopings of 10¹⁷ to 10²¹ per cm³ that give the coefficient the carriers' own sign, and leave the Fermi level within 0.5 eV of the gap. At 300, 600 and 900 K it is still rising at one of those limits."], "on_the_method": {"known_error": "In our only tests with gaps over 1 eV in r²SCAN, on three oxides and TiCoSb, whose gaps reach 2.2 eV, it fell short of all 14 measured coefficients, typically by a third."}}, "run_times": {"this_property": ["r²SCAN+SOC single point with band energies, 3 runs (20 atoms, 45 k-points): from 20 s (bands at 46 k-points) to 58 s (bands at 149 k-points) on 16 vCPUs (AMD EPYC), summing to 1.8 min.", "BoltzTraP2, band interpolation and Boltzmann transport (20 atoms, 11 bands, 210 irreducible k-points): 6 s on 4 vCPUs (AMD EPYC).", "BoltzTraP2, band interpolation and search for valleys (20 atoms, 11 bands, 210 irreducible k-points): 3 s on 4 vCPUs (AMD EPYC).", "Together these used 29 vCPU-minutes."]}}